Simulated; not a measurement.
{"title": "AsH₂C(CH₃)₃(g) → AsHC(CH₃)₃* + H*, at the two atoms of one dimer (bare In and bare P) on InP(001)-2×4 with mixed dimers", "sort": "dissociative adsorption", "process": "epitaxy on InP from the vapour, or its doping, pretreatment or contamination", "equation": "AsH₂C(CH₃)₃(g) → AsHC(CH₃)₃* + H*", "surface": "InP(001)-2×4 with mixed dimers: one In–P dimer on a whole layer of paired In atoms. It is clean. The site is the two atoms of one dimer (In and P), which are bare. In the equation, * marks a group on the surface.", "molecules": ["tert-butylarsine"], "series": [{"series": "dissociative adsorption, as the reaction changes (crystal: InP; face: (001)-2×4 with mixed dimers; cover of the other sites: none; at the two atoms of one dimer (bare In and bare P))", "what_changes": "the reaction", "here": "AsH₂C(CH₃)₃(g) → AsHC(CH₃)₃* + H*"}, {"series": "dissociative adsorption, as the crystal changes (reaction: AsH₂C(CH₃)₃(g) → AsHC(CH₃)₃* + H*; face: (001)-2×4 with mixed dimers; cover of the other sites: none; site: the two atoms of one dimer)", "what_changes": "the crystal", "here": "InP, at the two atoms of one dimer (bare In and bare P)"}, {"series": "dissociative adsorption, as the face changes (reaction: AsH₂C(CH₃)₃(g) → AsHC(CH₃)₃* + H*; crystal: InP; cover of the other sites: none)", "what_changes": "the face", "here": "(001)-2×4 with mixed dimers, at the two atoms of one dimer (bare In and bare P)"}], "method": {"slab": "The slab has 7 atomic layers, and was built at the bulk's r²SCAN+rVV10 lattice constants. Its lowest two layers are held, as is the underside's ending of H on three dangling bonds in four. The top's reconstruction and cover were chosen, and weren't tested against others. For this record DFT relaxed all but the 56 held atoms of the slab's 124 (In₅₀P₅₀H₂₄), in a periodic cell of 16.65 by 16.65 Å at 90° (2.77 nm²) that is 30 Å high.", "dft": "Plane-wave PAW DFT in our DFT code, with a cutoff of 510 eV (around which the plane waves fade out), the single k-point (0.25, 0.25), Gaussian smearing of 0.02 eV and a dipole correction. Each gas is one molecule in a box, at the same cutoff. Structures were converged on r²SCAN+rVV10's own forces, to 0.03 eV/Å unless a doubt says otherwise, by our optimiser, in which a learned potential only chooses the next point. Each energy is then a single point with a search for lower electronic states, magnetic ones included. The values in HSE06-D3(BJ), rev-vdW-DF2, RPBE and ωB97M-V are such single points on r²SCAN+rVV10's structures, and not those methods' own minima or saddles. RPBE has no dispersion term, so can put a state that dispersion binds, as it does a large adsorbed molecule, far too high.", "search": "Paths were searched with the potential PET-MAD (PET-MAD-S 1.6, learned from r²SCAN without spin), with D3(BJ) added. From 2 choices of reacting atoms it relaxed 112 poses with the bonds half made, tried to climb from 16 of them to saddles, and drove the bonds from 10 other starts, and found 14 paths, repeats included. The choices were of these sorts: AsHC(CH₃)₃ goes to the In atom and H to the P atom; AsHC(CH₃)₃ goes to the P atom and H to the In atom. One of the lowest paths was then tried in DFT. Each saddle has a negative curvature in DFT, and was followed down on both sides. A lower path, or another reaction altogether, may exist. Any barrier between the gas and the path's start wasn't searched for in DFT.", "zero_point_terms": "They are harmonic, from the vibrations of 10 atoms at and around the reacting bonds, with all the others held. Each is for r²SCAN+rVV10's own states, and needn't suit a method whose value is between others. None is given for a value whose free molecule isn't wholly among those atoms.", "warnings": "The optimiser's points go through the program's interface for dynamics, which can warn of a trajectory's energy whenever the search jumps to an unrelated structure. A real change of electronic state at a given structure shows against its single point, and is then listed as a doubt."}, "known_errors": ["This sort of step missed our check against measurements. Against 3 measured activation energies of hydrides' and HCl's sticking on Si(001) and Ge(001), with zero-point terms added and the lowest of our mechanisms for each, r²SCAN+rVV10 was off by 0.33 eV on average (98% of their mean size), and too low in each. On the same structures the error was 0.26 eV (77%) in HSE06-D3(BJ), 0.21 eV (62%) in rev-vdW-DF2, 0.19 eV (57%) in RPBE. An apparent activation energy of sticking is only a rough measure of the saddle's energy from the gas.", "In 94 random steps of this kind, a second search with two to four times the tries found a path more than 0.1 eV lower, or one with no barrier, in 6, where barriers averaged 1.0 eV. Six slower ones hadn't ended, and neither search can find a mechanism that wasn't among its routes.", "On our structures, mostly of non-metals, VASP's single points repeated 133 of r²SCAN+rVV10's barriers to 0.008 eV on average (1% of their mean size), and 159 reaction energies to 0.012 eV (1%). A finer k-mesh moved such values by under 0.01 eV on average (under 1%), and by 0.17 eV at most.", "Energies are electronic ones, extrapolated to no smearing, with no zero-point, thermal or entropy terms and no spin–orbit coupling. They hold for this slab and coverage, and the slab's size wasn't varied for this case."], "reacting_bonds": {"site_and_mechanism": "AsHC(CH₃)₃ goes to the In atom and H to the P atom", "bonds_to_form": ["As125–In2", "H139–P3"], "bonds_to_break": ["As125–H139"]}, "outcome": "One saddle was found on the path.", "values": [{"quantity": "barrier", "definition": "The energy of the saddle less that of the adsorbed complex. The path itself starts 0.12 eV above the latter, and no barrier between those two was calculated.", "eV": {"r²SCAN+rVV10": 1.0, "HSE06-D3(BJ)": 1.14, "rev-vdW-DF2": 0.96, "RPBE": 0.54, "ωB97M-V": 1.35}, "agreement": "The slab's 4 methods with dispersion span 0.39 eV, or 39% of r²SCAN+rVV10's value.", "zero_point_term_to_add_eV": {"r²SCAN+rVV10": -0.09}}, {"quantity": "saddle's energy from the gas", "definition": "The energy of the saddle less that of the reactants apart. It's negative where the saddle lies below the gas's level.", "eV": {"r²SCAN+rVV10": 0.1, "HSE06-D3(BJ)": 0.03, "rev-vdW-DF2": 0.22, "RPBE": 0.59, "ωB97M-V": 0.42}, "agreement": "The slab's 4 methods with dispersion agree on the sign, and span 0.39 eV. RPBE, without dispersion, has the same sign as r²SCAN+rVV10."}, {"quantity": "reverse barrier", "definition": "The energy of the saddle less that of the path's end.", "eV": {"r²SCAN+rVV10": 1.24, "HSE06-D3(BJ)": 1.32, "rev-vdW-DF2": 1.21, "RPBE": 1.07, "ωB97M-V": 1.6}, "agreement": "The slab's 4 methods with dispersion span 0.39 eV, or 31% of r²SCAN+rVV10's value.", "zero_point_term_to_add_eV": {"r²SCAN+rVV10": -0.09}}, {"quantity": "largest rise", "definition": "Each method's own largest rise from one state to a later one, between the reactants and the products, among the states that it calculated. In r²SCAN+rVV10 it's from the adsorbed complex to the saddle.", "eV": {"r²SCAN+rVV10": 1.0, "HSE06-D3(BJ)": 1.14, "rev-vdW-DF2": 0.96, "RPBE": 0.59, "ωB97M-V": 1.35}, "agreement": "The slab's 4 methods with dispersion span 0.39 eV, or 39% of r²SCAN+rVV10's value.", "zero_point_term_to_add_eV": {"r²SCAN+rVV10": -0.09}}, {"quantity": "adsorption energy", "definition": "The energy of the adsorbed complex less that of the reactants apart. It's negative where the gas binds, before it reacts. Only places near the reacting sites were searched.", "eV": {"r²SCAN+rVV10": -0.91, "HSE06-D3(BJ)": -1.11, "rev-vdW-DF2": -0.74, "RPBE": 0.05, "ωB97M-V": -0.94}, "agreement": "The slab's 4 methods with dispersion agree on the sign, and span 0.37 eV, or 41% of r²SCAN+rVV10's value. RPBE, without dispersion, has the opposite sign to r²SCAN+rVV10."}, {"quantity": "reaction energy", "definition": "The energy of the path's end less that of the reactants apart. It's negative where the step releases energy. The product is the minimum in which this path ends, and may not be the lowest.", "eV": {"r²SCAN+rVV10": -1.14, "HSE06-D3(BJ)": -1.28, "rev-vdW-DF2": -0.99, "RPBE": -0.48, "ωB97M-V": -1.19}, "agreement": "The slab's 4 methods with dispersion agree on the sign, and span 0.29 eV, or 25% of r²SCAN+rVV10's value. RPBE, without dispersion, has the same sign as r²SCAN+rVV10."}], "rate_constants": {"about": "log₁₀ of rates in s⁻¹ over one saddle at one site, by harmonic transition-state theory. Each takes its method's energies, and r²SCAN+rVV10's quantum vibrations of the atoms that the zero-point terms cover, with those under 50 cm⁻¹ raised to that. The spread is that of the methods with dispersion. It isn't the whole error, since tunnelling, other paths, anharmonic motion and the other atoms' entropy are left out. None is given where a barrier is too low for the theory, or from a molecule that the method binds by under 3kT. They haven't been checked against measurements, and aren't rates of growth or etching.", "tables": [{"of": "From the adsorbed complex over the saddle. The molecule can desorb instead, so this doesn't rank gases by how readily they react.", "rates": [{"celsius": 400, "log10_per_second": {"r²SCAN+rVV10": 5.7, "HSE06-D3(BJ)": 4.7, "rev-vdW-DF2": 6.0, "RPBE": null, "ωB97M-V": 3.1}, "spread_in_decades": 2.9}, {"celsius": 550, "log10_per_second": {"r²SCAN+rVV10": 7.0, "HSE06-D3(BJ)": 6.1, "rev-vdW-DF2": 7.2, "RPBE": null, "ωB97M-V": 4.8}, "spread_in_decades": 2.4}, {"celsius": 700, "log10_per_second": {"r²SCAN+rVV10": 7.9, "HSE06-D3(BJ)": 7.2, "rev-vdW-DF2": 8.1, "RPBE": null, "ωB97M-V": 6.1}, "spread_in_decades": 2.0}]}, {"of": "Backwards from the path's end over the saddle.", "rates": [{"celsius": 400, "log10_per_second": {"r²SCAN+rVV10": 4.2, "HSE06-D3(BJ)": 3.6, "rev-vdW-DF2": 4.4, "RPBE": 5.4, "ωB97M-V": 1.5}, "spread_in_decades": 2.9}, {"celsius": 550, "log10_per_second": {"r²SCAN+rVV10": 5.8, "HSE06-D3(BJ)": 5.3, "rev-vdW-DF2": 5.9, "RPBE": 6.8, "ωB97M-V": 3.6}, "spread_in_decades": 2.3}, {"celsius": 700, "log10_per_second": {"r²SCAN+rVV10": 6.9, "HSE06-D3(BJ)": 6.5, "rev-vdW-DF2": 7.0, "RPBE": 7.8, "ωB97M-V": 5.0}, "spread_in_decades": 2.0}]}]}, "states": {"about": "All of these are r²SCAN+rVV10's, unless a key names another method. An atom's number is its place in the cell, and a bonded neighbour is any atom within about 1.3 times the sum of the covalent radii, which at a saddle can be a mere contact. Energies count from the surface before the step, with any arriving gas far away. An imaginary wavenumber is from DFT's curvature along a direction that the optimiser's model gave, so its size is a lower limit. Stiff vibrations are the harmonic ones above 1300 cm⁻¹, of the atoms around the reacting bonds alone. A slab's gap and edges are those of the whole thin slab at its k-points, surface states and underside included, so they aren't the material's own. Those points omit Γ, so they can overstate even the slab's gap, and serve only to compare states. Where a molecule has no bound empty level, its LUMO is a state of its box. The dipole is the whole cell's, and is positive where its positive end is on top.", "in_order": [{"state": "the surface before the step", "is": "a minimum", "bonded_neighbours_Å": {"In2": "P3 2.56, In11 2.82, In10 2.82", "P3": "In15 2.56, In14 2.56, In2 2.56"}, "bader_charges_e": {"In2": 0.45, "P3": -0.83}, "gap_eV": {"r²SCAN+rVV10": 1.38, "HSE06-D3(BJ)": 1.7}, "band_edges_from_the_vacuum_eV": {"r²SCAN+rVV10": {"highest_filled": -4.67, "lowest_empty": -3.29}, "HSE06-D3(BJ)": {"highest_filled": -4.77, "lowest_empty": -3.07}}, "dipole_e_Å": 0.25}, {"state": "the arriving gas", "is": "a molecule of AsC₄H₁₁", "lengths_Å": {"As125–H139": 1.52}, "stiff_vibrations_per_cm": [2159, 2173], "bonded_neighbours_Å": {"As125": "H140 1.52, H139 1.52, C126 2.01", "H139": "As125 1.52"}, "bader_charges_e": {"As125": 0.73, "H139": -0.27}, "homo_lumo_gap_eV": {"r²SCAN+rVV10": 5.76, "HSE06-D3(BJ)": 5.99}}, {"state": "the adsorbed complex", "is": "a minimum off the path, the lowest that was found with the gas whole, which may lie at another site", "energy_eV": -0.91, "lengths_Å": {"As125–H139": 1.51, "As125–In9": 2.84, "H140–In12": 2.93}, "stiff_vibrations_per_cm": [2174, 2201], "bonded_neighbours_Å": {"In9": "P29 2.58, P25 2.59, As125 2.84, In10 2.86", "In12": "P28 2.57, P32 2.58, In11 2.87", "As125": "H139 1.51, H140 1.51, C126 2.00, In9 2.84", "H139": "As125 1.51", "H140": "As125 1.51"}, "bader_charges_e": {"In9": 0.6, "In12": 0.55, "As125": 0.7, "H139": -0.24, "H140": -0.24, "sum over the atoms from the gas": 0.09}, "gap_eV": {"r²SCAN+rVV10": 1.36, "HSE06-D3(BJ)": 1.7}, "dipole_e_Å": 0.68, "other_bonds_since_the_reactants": "In9–As125 formed"}, {"state": "the path's start", "is": "a minimum", "energy_eV": -0.79, "lengths_Å": {"As125–In2": 2.8, "H139–P3": 4.41, "As125–H139": 1.51}}, {"state": "the saddle", "is": "a saddle", "energy_eV": 0.1, "lengths_Å": {"As125–In2": 2.69, "H139–P3": 1.82, "As125–H139": 1.75}, "angles_deg": {"H139–As125–In2": 78, "As125–H139–P3": 129}, "imaginary_wavenumber_per_cm": 791, "stiff_vibrations_per_cm": [2192], "bonded_neighbours_Å": {"In2": "P3 2.66, As125 2.69, In11 2.80, In10 2.81", "P3": "H139 1.82, In15 2.56, In14 2.57, In2 2.66", "As125": "H140 1.51, H139 1.75, C126 2.02, In2 2.69", "H139": "As125 1.75, P3 1.82"}, "bader_charges_e": {"In2": 0.44, "P3": -0.8, "As125": 0.33, "H139": 0.01, "sum over the atoms from the gas": -0.03}, "gap_eV": {"r²SCAN+rVV10": 1.37, "HSE06-D3(BJ)": 1.72}, "dipole_e_Å": 0.76}, {"state": "the path's end", "is": "a minimum", "energy_eV": -1.14, "lengths_Å": {"As125–In2": 2.62, "H139–P3": 1.42, "As125–H139": 4.0}, "stiff_vibrations_per_cm": [2135, 2394], "bonded_neighbours_Å": {"In2": "As125 2.62, P3 2.71, In11 2.84, In10 2.84", "P3": "H139 1.42, In15 2.60, In14 2.60, In2 2.71", "As125": "H140 1.52, C126 2.03, In2 2.62", "H139": "P3 1.42"}, "bader_charges_e": {"In2": 0.48, "P3": -0.13, "As125": 0.25, "H139": -0.5, "sum over the atoms from the gas": -0.75}, "gap_eV": {"r²SCAN+rVV10": 1.34, "HSE06-D3(BJ)": 1.67}, "dipole_e_Å": 0.16}]}, "structures": {"about": "Positions in Å of the reacting groups and the atoms that hold them, with the vacuum along +z. The slab is periodic in its plane, so two bonded atoms may be printed a cell apart. The minima and saddles are r²SCAN+rVV10's.", "the path's start": "In2 8.39 7.39 15.67; P3 8.39 9.97 15.84; In10 6.10 6.29 14.42; In11 10.69 6.32 14.43; In14 6.49 10.33 14.17; In15 10.29 10.31 14.16; As125 8.31 6.83 18.41; C126 8.26 4.92 18.98; C127 9.55 4.28 18.47; H128 9.54 3.21 18.72; H129 9.63 4.35 17.39; H130 10.43 4.73 18.92; C131 8.17 4.84 20.50; H132 8.14 3.79 20.80; H133 9.03 5.30 20.99; H134 7.27 5.32 20.88; C135 7.04 4.30 18.33; H136 6.99 3.23 18.58; H137 6.11 4.77 18.66; H138 7.09 4.36 17.24; H139 7.15 7.39 19.19; H140 9.39 7.36 19.31", "the saddle": "In2 8.40 7.20 15.80; P3 8.39 9.87 15.70; In10 6.12 6.28 14.44; In11 10.67 6.31 14.43; In14 6.39 10.33 14.15; In15 10.39 10.33 14.16; As125 8.34 8.05 18.35; C126 7.50 7.22 19.98; C127 8.15 5.86 20.19; H128 7.70 5.37 21.06; H129 8.00 5.20 19.33; H130 9.22 5.95 20.38; C131 7.73 8.13 21.18; H132 7.26 7.69 22.07; H133 8.79 8.26 21.39; H134 7.29 9.12 21.02; C135 6.01 7.07 19.68; H136 5.51 6.60 20.53; H137 5.54 8.04 19.51; H138 5.84 6.45 18.80; H139 8.19 9.56 17.47; H140 9.77 8.16 18.82", "the path's end": "In2 8.40 7.10 16.12; P3 8.39 9.74 15.52; In10 6.23 6.28 14.47; In11 10.57 6.32 14.46; In14 6.28 10.34 14.11; In15 10.49 10.32 14.11; As125 8.24 7.09 18.73; C126 8.43 5.10 19.07; C127 9.62 4.48 18.35; H128 9.70 3.41 18.61; H129 9.50 4.53 17.26; H130 10.56 4.97 18.61; C131 8.61 4.94 20.58; H132 8.66 3.88 20.84; H133 9.53 5.41 20.93; H134 7.77 5.38 21.13; C135 7.13 4.44 18.63; H136 7.15 3.37 18.87; H137 6.26 4.88 19.12; H138 6.99 4.52 17.55; H139 8.40 10.53 16.70; H140 9.73 7.39 18.89"}, "run_times": ["relaxations with the learned potential PET-MAD and D3(BJ) (124 atoms): 37 s on 8 vCPUs (AMD EPYC).", "search for the step's paths with the learned potential PET-MAD and D3(BJ) (140 atoms): 2,455 s on 16 vCPUs (AMD EPYC).", "r²SCAN+rVV10 relaxation in our DFT code, with the learned potential PET-MAD choosing the steps, 4 runs (124 to 140 atoms): 124 to 694 s each on 16 vCPUs (AMD EPYC, Intel Xeon, Intel Xeon Platinum 8488C).", "r²SCAN+rVV10 single point in our DFT code, with a search for lower electronic states, 7 runs (124 to 140 atoms): 227 to 674 s each on 16 vCPUs (AMD EPYC, AMD EPYC 9755, Intel Xeon).", "r²SCAN+rVV10 relaxation of a molecule in our DFT code, with the learned potential PET-MAD choosing the steps (16 atoms): 36 s on 8 vCPUs (AMD EPYC).", "r²SCAN+rVV10 single point of a molecule in our DFT code, with a search for lower electronic states (16 atoms): 24 s on 8 vCPUs (AMD EPYC).", "r²SCAN+rVV10 search for saddles and their ends in our DFT code, with the learned potential PET-MAD choosing the steps (140 atoms): 2,643 s on 16 vCPUs (Intel Xeon).", "rev-vdW-DF2 single point of a molecule in our DFT code, with a search for lower electronic states (16 atoms): 18 s on 8 vCPUs (AMD EPYC).", "RPBE single point of a molecule in our DFT code, with a search for lower electronic states (16 atoms): 15 s on 8 vCPUs (AMD EPYC).", "HSE06-D3(BJ) single point of a molecule in our DFT code, with a search for lower electronic states (16 atoms): 27 s on 8 vCPUs (AMD EPYC).", "ωB97M-V single point of a molecule in our DFT code, with a search for lower electronic states (16 atoms): 60 s on 8 vCPUs (AMD EPYC).", "rev-vdW-DF2 single point in our DFT code, with a search for lower electronic states (124 atoms): 135 s on 16 vCPUs (AMD EPYC 9R45).", "RPBE single point in our DFT code, with a search for lower electronic states (124 atoms): 132 s on 16 vCPUs (Intel Xeon).", "a run of our DFT code that needed more memory, 4 runs (124 to 140 atoms): 585 to 1,560 s each on 16 vCPUs (AMD EPYC 9755, AMD EPYC 9R45, Intel Xeon).", "HSE06-D3(BJ) single point in our DFT code, with a search for lower electronic states (124 atoms): 988 s on 32 vCPUs (AMD EPYC).", "ωB97M-V single point in our DFT code, with a search for lower electronic states (124 atoms): 2,614 s on 32 vCPUs (Intel Xeon).", "rev-vdW-DF2 single points on 3 structures in our DFT code, with a search for lower electronic states (140 atoms): 904 s on 16 vCPUs (Intel Xeon).", "RPBE single points on 3 structures in our DFT code, with a search for lower electronic states (140 atoms): 1,091 s on 16 vCPUs (Intel Xeon).", "HSE06-D3(BJ) single points on 3 structures in our DFT code, with a search for lower electronic states (140 atoms): 8,335 s on 32 vCPUs (Intel Xeon).", "ωB97M-V single points on 3 structures in our DFT code, with a search for lower electronic states (140 atoms): 8,209 s on 32 vCPUs (AMD EPYC).", "r²SCAN+rVV10 force constants by finite differences in our DFT code, 4 runs (124 to 140 atoms): 1,752 to 3,205 s each on 16 vCPUs (Intel Xeon).", "r²SCAN+rVV10 force constants by finite differences in our DFT code (16 atoms): 74 s on 8 vCPUs (AMD EPYC)."]}